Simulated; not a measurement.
{"formula": "Tl2CdCl2F2", "space_group": "I4/mmm", "property": "spin–orbit splittings at the band edges", "method": {"name": "r²SCAN with spin–orbit coupling", "program": "dft", "known_error": "In our tests on 11 semiconductors with no atom heavier than tellurium, r²SCAN's split-off energies were typically 5% under the measured ones (in Carrier and Wei, arXiv:cond-mat/0403409), while its gaps are usually too narrow, and its spin splittings have had only one test against measurement (Sakano et al., arXiv:1205.3005)."}, "notes": ["The bands, and so the gap, were made self-consistent with spin–orbit coupling, with no atom moved.", "The crystal has an inversion, which with time reversal keeps every level twofold, so no band's spins are split.", "Coordinates of k are in the reciprocal axes of the conventional cell.", "The remaining notes are on the crystal's structure and ground state.", "Without spin–orbit coupling, the gap in r²SCAN of a halide of Tl or Pb is typically about 10% too narrow.", "With spin–orbit coupling a gap in r²SCAN is usually too narrow, so it needn't be nearer the real one than the gap without."], "structure": {"cell": {"a": 4.531, "c": 15.75}, "sites": [["Tl", "4e", 0, 0, 0.3715], ["Cd", "2a", 0, 0, 0], ["Cl", "4e", 0, 0, 0.1642], ["F", "4c", 0, 0.5, 0]], "relaxed_in": "r²SCAN", "starting_structure": "a calculated one from the Alexandria database"}, "values": {"r²SCAN_gap_without_the_coupling_eV": 3.17, "r²SCAN_gap_with_the_coupling_eV": 3.06, "valence_top_at": "zone-boundary point k = (0.5, 0, 0.5)", "conduction_bottom_at": "zone-boundary point k = (0, 0, 1)", "valence_spin_splitting_meV": 0, "valence_spin_splitting_coefficient_α_eV_Å": 0, "conduction_spin_splitting_meV": 0, "conduction_spin_splitting_coefficient_α_eV_Å": 0}, "ground_state": {"method": "r²SCAN", "program": "dft", "energy_above_hull_meV_per_atom": 0, "magnetic_order": "none"}, "notes_on_the_results": {"notes": ["Without the coupling, neither edge is a threefold level that lies clear of the other bands, so no split-off energy is given."]}, "run_times": {"this_property": ["r²SCAN+SOC single point with band energies (7 atoms, 75 k-points, with a search for the band edges over many further k-points): 6 s on 16 vCPUs (AMD EPYC)."]}}